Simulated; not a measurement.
{"formula": "Rb3FeBr5", "space_group": "Ibam", "property": "relaxed structure and formation energy", "method": {"name": "r²SCAN+U+rVV10 (U = 2.5 eV on Fe)", "program": "dft", "known_error": "On oxides and halides with a U in our tests, it missed measured formation enthalpies by 0.03 eV per atom and volumes by 2% on average. Its competing phases and elements may have used any of our builds. Put on one zero, their energies agreed within 0.13 meV per atom in nine of ten, but about one magnetic run in fifty ended in another state."}, "notes": ["A learned potential took the relaxation's first steps, and DFT finished it. No distortion of lower symmetry was looked for, except any that an order of spins or orbitals brings, so the crystal may be unstable against one.", "The hull is built from a list of measured and predicted phases of these elements, in the same method. Most of those were relaxed by a learned potential and then loosely by DFT, which in a few left the potential's cell as it was.", "The energies of the metals with a U, and of O₂, F₂ and Cl₂, each have a shift that is fitted to measured formation enthalpies.", "A label such as Rb1 counts that element's sites, in the structure's order.", "The formation energy is relative to bcc Rb, Fe's fitted energy and solid Br₂.", "In our tests on five chlorides and bromides, the gap in r²SCAN with a U was up to 1.5 eV too narrow.", "r²SCAN+U+rVV10 can choose the wrong magnetic order, or give one to a crystal that really has none.", "With a U, an order of the d orbitals can distort a crystal far more than it really does."], "caution": "Some of these results are doubtful; see the notes after them.", "structure": {"cell": {"a": 8.98, "b": 9.099, "c": 15.006}, "sites": [["Rb", "4a", 0, 0, 0.25], ["Rb", "8j", 0.1551, 0.3452, 0], ["Fe", "4b", 0.5, 0, 0.25], ["Br", "4c", 0, 0, 0], ["Br", "16k", 0.1492, 0.3457, 0.3491]], "relaxed_in": "r²SCAN+U+rVV10 (U = 2.5 eV on Fe)", "before_relaxation": {"source": "a calculated one from the Alexandria database", "space_group": "I4/mcm", "cell": {"a": 9.453, "c": 15.085}, "sites": [["Rb", "4a", 0, 0, 0.25], ["Rb", "8h", 0.1622, 0.6622, 0], ["Fe", "4b", 0, 0.5, 0.25], ["Br", "4c", 0, 0, 0], ["Br", "16l", 0.1444, 0.6444, 0.3481]]}}, "values": {"formation_energy_eV_per_atom": -1.62, "energy_above_hull_meV_per_atom": 2, "band_gap_eV": 2.89, "gap_is_direct": true, "least_direct_gap_eV": 2.89, "density_g_per_cm3": 3.86, "volume_Å3_per_atom": 34.06, "magnetic_order": "antiferromagnetic", "kind_of_order_is_decided_in_this_method": false, "net_moment_μB_per_formula_unit": 0.0, "dimensions_of_bonding": 3, "is_polar": false, "nearest_neighbours_Å": {"Fe–Br": 2.44, "Rb–Br": 3.35}, "neighbours": {"Rb1": "10 Br (4 at 3.73, 2 at 3.75 and 4 at 3.76 Å)", "Rb2": "8 Br at 3.35 to 3.61 Å", "Fe": "4 Br at 2.44 Å [FeBr₄ tetrahedron, angles 105 to 114°]", "Br1": "6 Rb (2 at 3.40, 2 at 3.44 and 2 at 3.75 Å)", "Br2": "1 Fe at 2.44 Å and 5 Rb at 3.35 to 3.76 Å"}, "shortest_distances_of_other_pairs_Å": {"Rb–Rb": 3.96}, "lowest_mixture_of_other_formulas": [{"formula": "RbFeBr3", "space_group": "P6_3/mmc", "share_of_atoms": 0.556, "formation_energy_eV_per_atom": -1.331, "structure_is_by_analogy": true}, {"formula": "RbBr", "space_group": "Pm-3m", "share_of_atoms": 0.444, "formation_energy_eV_per_atom": -1.985, "structure_is_from": "the Materials Project"}], "energy_above_that_mixture_meV_per_atom": 2}, "notes_on_the_results": {"notes": ["The lowest orders that were compared lie within 1 meV per magnetic atom of each other, so in this method the crystal would order only below about 10 K, if at all, unless other pairs of spins couple more strongly.", "The crystal's relaxation began in space group I4/mcm with 18 atoms in the primitive cell, and didn't keep that symmetry.", "The RbBr in the mixture lies 3 meV per atom below its usual form, which is in space group Fm-3m (COD 9009737).", "Another structure of this formula, one built by analogy with a form of Cs₃FeBr₅, in space group I4/mcm, is level with the crystal, and has nearly the same volume.", "The magnetic order is undecided, since the lowest states are too close to rank with confidence.", "The gap depends on the order: in r²SCAN+U+rVV10 and on the same k-points, another state, with a net moment of 4.0 μB per formula unit, has a gap that is 0.10 eV narrower.", "Occupations of the d shells' natural orbitals, out of 1 for each spin, with U = 2.5 eV on Fe: Fe, majority 1.00 × 5 and minority 0.99, 0.11, 0.09, 0.07, 0.05.", "The electrons with a U may settle in several states, and this is the lowest that a search found in this cell. The orbitals with a U have less symmetry than the starting structure, and the atoms were free to follow.", "The band gap is direct, at a point near k = (0, 0.33, 0). The valence bands are as high at the zone-boundary point k = (0.5, 0.5, 0.5), to within 0.01 eV. The conduction bands are as low at the zone-boundary point k = (0, 0, 1), to within 0.01 eV. Here k is in the reciprocal axes of the conventional cell."]}, "run_times": {"relaxation_and_ground_state": ["r²SCAN+U+rVV10 single point, 9 runs (18 atoms, 16 k-points, spin-polarised): from 33 s (light settings) to 79 s on 4 vCPUs (Intel Xeon), summing to 7.1 min.", "r²SCAN+U+rVV10 single point, 6 runs (spin-polarised, light settings): from 12 s (18 atoms, 32 k-points) to 29 s (36 atoms, 8 k-points) on 16 vCPUs (Intel Xeon), summing to 1.9 min.", "r²SCAN+U+rVV10 search for the lowest filling of the orbitals, 3 runs (18 atoms, 9 k-points, spin-polarised, light settings): 1.8 to 16 min each on 4 vCPUs (Intel Xeon), summing to 24 min.", "r²SCAN+U+rVV10 relaxation, 5 runs (18 atoms, spin-polarised): from 16 s (16 k-points, 2 steps) to 41 s (72 k-points, 2 steps) on 16 vCPUs (Intel Xeon), summing to 2.3 min.", "r²SCAN+U+rVV10 single point (18 atoms, 16 k-points, light settings): 40 s on 4 vCPUs (Intel Xeon).", "r²SCAN+U+rVV10 single point with band energies, 2 runs (18 atoms, 72 k-points, spin-polarised): 49 s (bands at 36 k-points) and 56 s (bands at 29 k-points) on 16 vCPUs (Intel Xeon).", "Together these used 3.7 vCPU-hours."]}}